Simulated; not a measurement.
{"formula": "Ga3AsSe3", "space_group": "Cm", "property": "lattice thermal conductivity", "of": {"temperature_K": 600}, "method": {"name": "the phonons' Boltzmann equation with three-phonon, four-phonon and isotope scattering, and wave-like tunnelling between branches, on forces from r²SCAN+rVV10", "program": "The DFT code, phono3py 4.13 and FourPhonon 1.3, with our own scripts for the force constants", "known_error": "In our test of r²SCAN near 300 K on 44 crystals that are bonded in three dimensions, it lay typically 13% above single crystals' measured values and 50% above polycrystals', and one in ten was off by a factor of 2."}, "notes": ["The crystal is taken as perfectly ordered, and any mixing of its elements on one kind of site, as in a solid solution, would usually lower the conductivity, and greatly if their masses differ widely.", "The conductivity is a mean over directions, for the perfect lattice as it is at 0 K, whether or not that survives to this temperature.", "The force constants were fitted to the forces in 206 randomly displaced supercells, with Born charges found by perturbation theory with r²SCAN.", "The strongest bonds set the cubic forces' share, which says little of a loosely held atom.", "The carriers' medians are weighted by the heat that each mode carries, and that of the free path needn't be the product of the other two. These medians follow whichever modes still carry the heat, so more scattering can raise them.", "The carriers' speed along a direction is only its part that way, and the figures that name no direction are of the mean.", "Branches are counted from the lowest at each wavevector.", "The phonons' mesh has 1,530 wavevectors, and a listed mode's share of the heat is that of all its equivalent wavevectors together. The modes nearest Γ also stand for the longer waves that the mesh misses, so their shares, and those of the lowest frequencies, depend on the mesh. The four-phonon rates are sampled at random, so the lifetime and share of a mode that is scattered mostly that way can be far off.", "Tunnelling between branches is in the conductivity, and is left out of the shares of the heat and of the medians.", "An element's sites are numbered in the order in which the structure lists them.", "Wavevectors q are in the reciprocal axes of the conventional cell."], "caution": "The crystal's structure or ground state is in some doubt; see the notes after the results.", "values": {"conductivity_W_per_m_K": 3.6, "conductivity_by_axis_W_per_m_K": {"a": 2.9, "b": 5.2, "c": 2.7}, "principal_conductivities_W_per_m_K": [2.4, 3.1, 5.2], "isotopically_pure_conductivity_W_per_m_K": 3.6, "conductivity_in_100_nm_grains_W_per_m_K": 2.6, "conductivity_by_axis_within_one_100_nm_grain_W_per_m_K": {"a": 2.0, "b": 4.0, "c": 1.9}, "frequency_below_which_heat_is_carried_in_100_nm_grains_cm-1": {"50%": 56, "90%": 102}, "percent_of_heat_by_the_lowest_three_branches_in_100_nm_grains": 61, "lattice_thermal_diffusivity_mm2_per_s": 2.1, "isochoric_heat_capacity_MJ_per_m3_K": 1.69, "heat_carriers": {"median_free_path_nm": 25, "median_speed_km_per_s": 1.9, "median_lifetime_ps": 13, "percent_of_heat_capacity_that_carries_half_the_heat": 2.1}, "heat_carriers_along_the_best_direction": {"median_speed_km_per_s": 1.6, "median_lifetime_ps": 9.8, "percent_of_heat_capacity_that_carries_half_the_heat": 2.3}, "heat_carriers_along_the_worst_direction": {"median_speed_km_per_s": 1.4, "median_lifetime_ps": 17, "percent_of_heat_capacity_that_carries_half_the_heat": 0.55}, "frequency_below_which_heat_is_carried_cm-1": {"50%": 46, "90%": 95}, "percent_of_heat_by_frequency_cm-1": {"0 to 20": 13, "20 to 40": 29, "40 to 60": 23, "60 to 80": 16, "80 to 100": 12, "100 to 120": 4, "over 120": 4}, "percent_of_heat_by_branch": {"1": 29, "2": 25, "3": 16, "4": 6, "5": 5, "6": 6, "7 to 21": 14}, "modes_that_carry_the_most_heat": [{"branch": 1, "at": "q = (1/5, 1/17, 0)", "equivalent_wavevectors": 4, "frequency_cm-1": 15, "speed_km_per_s": 2.5, "lifetime_ps": 86, "percent_of_heat": 1.5}, {"branch": 3, "at": "q = (1/5, 0, 0)", "equivalent_wavevectors": 2, "frequency_cm-1": 22, "speed_km_per_s": 4.2, "lifetime_ps": 43, "percent_of_heat": 1.3}, {"branch": 3, "at": "q = (0, 0, 1/9)", "equivalent_wavevectors": 2, "frequency_cm-1": 23, "speed_km_per_s": 4.0, "lifetime_ps": 42, "percent_of_heat": 1.2}, {"branch": 3, "at": "q = (0, 1/17, 0)", "equivalent_wavevectors": 2, "frequency_cm-1": 23, "speed_km_per_s": 4.3, "lifetime_ps": 39, "percent_of_heat": 1.2}, {"branch": 3, "at": "q = (1/5, 1/17, 0)", "equivalent_wavevectors": 4, "frequency_cm-1": 28, "speed_km_per_s": 3.8, "lifetime_ps": 28, "percent_of_heat": 1.2}, {"branch": 1, "at": "q = (0, 0, 1/9)", "equivalent_wavevectors": 2, "frequency_cm-1": 11, "speed_km_per_s": 2.0, "lifetime_ps": 150, "percent_of_heat": 1.1}, {"branch": 1, "at": "q = (0, 1/17, 0)", "equivalent_wavevectors": 2, "frequency_cm-1": 9, "speed_km_per_s": 1.9, "lifetime_ps": 190, "percent_of_heat": 1.1}, {"branch": 2, "at": "q = (1/5, 0, 0)", "equivalent_wavevectors": 2, "frequency_cm-1": 10, "speed_km_per_s": 2.0, "lifetime_ps": 160, "percent_of_heat": 1.1}], "heat_capacity_weighted_anharmonic_linewidth_percent_of_frequency": 2.0, "cubic_forces_at_classical_thermal_displacements_percent_of_harmonic": 24, "four_phonon_percent_of_heat_carrying_phonons_scattering": 25, "tunnelling_percent_of_conductivity": 3}, "structure": {"cell": {"a": 12.975, "b": 3.88, "c": 6.787, "beta": 99.2}, "sites": [["Ga", "2a", 0, 0, 0], ["Ga", "2a", 0.2313, 0, 0.7664], ["Ga", "2a", 0.4937, 0, 0.5056], ["As", "2a", 0.4231, 0, 0.8157], ["Se", "2a", 0.1821, 0, 0.0816], ["Se", "2a", 0.6821, 0, 0.5427], ["Se", "2a", 0.9213, 0, 0.3095]], "relaxed_in": "r²SCAN+rVV10", "starting_structure": "a calculated one, made by putting other elements into a structure from the Materials Project or the Crystallography Open Database and relaxing it with the learned potential PET-OMat"}, "ground_state": {"method": "r²SCAN+rVV10", "program": "dft", "energy_above_hull_meV_per_atom": 10, "magnetic_order": "none"}, "notes_on_the_results": {"notes": ["The direction of the lowest principal value lies 32° from the normal to a and b.", "The conductivity would be 46% higher without four-phonon scattering, and 1% lower in the relaxation-time approximation.", "Our own correction for the longest sound waves, which phono3py's mesh samples poorly, gives 9% of the conductivity.", "The grains' walls are taken to scatter every phonon. The conductivity in grains includes 0.11 W/(m K) of tunnelling, which was calculated again with the walls' scattering added to the modes' widths. The values by axis within one grain include tunnelling.", "Tunnelling isn't calculated again for the mean values without four-phonon scattering and with one isotope of each element, but is held at 0.11 W/(m K).", "By the fitted force constants, the lowest optical mode at Γ is 44 cm⁻¹, moving the atoms mostly along b, with 73% of its kinetic energy on Se (67% on Se1), 16% on Ga (11% on Ga1) and 10% on As; and the lowest mode of the waves that double the cell, at q = (0, 0, 1/2), is 40 cm⁻¹, moving the atoms mostly along b, with 80% of its kinetic energy on Se (64% on Se1 and 13% on Se2) and 18% on Ga (13% on Ga2). Under 40 cm⁻¹ the fit can be off by tens of cm⁻¹, and can hide a weak instability. A mode can be low because its atoms are heavy, so these shares needn't show which atom is held most loosely.", "A separate calculation of its harmonic spectrum, by frozen waves, found no imaginary mode at its own wavevectors.", "The remaining notes are on the crystal's structure and ground state.", "At its size, the gap in r²SCAN+rVV10 is typically 20 to 40% too narrow, by our tests, and can be under half the real one."]}, "run_times": {"this_property": ["Drawing of randomly displaced supercells: 1 s on 4 vCPUs (Intel Xeon).", "r²SCAN+rVV10 single point, 148 runs: from 8 s (28 atoms, 12 k-points) to 25 s (35 atoms, 3×3×3 k-mesh) on 16 vCPUs (AMD EPYC), summing to 28 min.", "r²SCAN+rVV10 single point, 62 runs: from 20 s (21 atoms, 12 k-points) to 32 s (21 atoms, 18 k-points) on 4 vCPUs (AMD EPYC), summing to 26 min.", "r²SCAN DFPT permittivity and Born charges with their ground state (7 atoms, 128 k-points, 363-point k-mesh for the density and further k-points of its own for the field's response): 86 s on 16 vCPUs (AMD EPYC).", "phono3py and FourPhonon, phonon Boltzmann transport with three-phonon scattering and randomly sampled four-phonon processes, after a fit of force constants to given forces (7 atoms, 1,530 three-phonon q-points): 5.1 min on 16 vCPUs (AMD EPYC).", "Together these used 11 vCPU-hours."]}}